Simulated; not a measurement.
{"formula": "VNiPd", "space_group": "Pmmm", "property": "relaxed structure and formation energy", "method": {"name": "r²SCAN", "program": "dft", "known_error": "On magnetic metals in our tests, it missed measured formation enthalpies by 0.08 eV per atom and volumes by 2% on average. Its competing phases and elements may have used any of our builds. Put on one zero, their energies agreed within 0.13 meV per atom in nine of ten, but about one magnetic run in fifty ended in another state."}, "notes": ["A learned potential took the relaxation's first steps, and DFT finished it. No distortion of lower symmetry was looked for, except any that an order of spins or orbitals brings, so the crystal may be unstable against one.", "The hull is built from a list of measured and predicted phases of these elements, in the same method. Most of those were relaxed by a learned potential and then loosely by DFT, which in a few left the potential's cell as it was.", "In our tests the cohesive energies of 22 transition metals missed by 0.4 eV per atom on average, and a compound carries its elements' errors in proportion.", "The states at the Fermi level are averaged over about 0.1 eV.", "A label such as V1 counts that element's sites, in the structure's order.", "The formation energy is relative to bcc V, ferromagnetic fcc Ni and fcc Pd (ferromagnetic in r²SCAN, unlike the real metal; the moments lower that metal by about 10 meV per Pd atom).", "Our list of phases has no other structure of this formula, so none was compared.", "r²SCAN can give a metal moments that are too large, or that the real one lacks, and can choose the wrong order."], "caution": "Some of these results are doubtful; see the notes after them.", "values": {"formation_energy_eV_per_atom": -0.22, "energy_above_hull_meV_per_atom": 49, "cohesive_energy_eV_per_atom": 4.7, "band_gap_eV": 0.0, "states_at_fermi_level_per_eV_per_atom": 0.7, "unenhanced_sommerfeld_coefficient_mJ_per_K2_per_mol_of_atoms": 1.66, "density_g_per_cm3": 9.34, "volume_Å3_per_atom": 12.8, "magnetic_order": "antiferromagnetic", "kind_of_order_is_decided_in_this_method": true, "net_moment_μB_per_formula_unit": 0.0, "dimensions_of_bonding": 3, "is_polar": false, "nearest_neighbours_Å": {"Ni–Ni": 2.45, "V–Ni": 2.55, "V–Pd": 2.61}, "neighbours": {"V1": "8 Pd at 2.64 Å, 2 V at 2.68 Å and 2 Ni at 2.78 Å [cuboctahedron]", "V2": "8 Ni at 2.55 Å, 2 Pd at 2.61 Å and 2 V at 2.68 Å [cuboctahedron]", "Ni": "3 Ni (1 at 2.45 and 2 at 2.68 Å), 5 V (4 at 2.55 and 1 at 2.78 Å) and 4 Pd at 2.63 Å [cuboctahedron]", "Pd": "5 V (1 at 2.61 and 4 at 2.64 Å), 4 Ni at 2.63 Å and 3 Pd (2 at 2.68 and 1 at 2.80 Å) [cuboctahedron]"}, "lowest_mixture_of_other_formulas": [{"formula": "VNi2", "space_group": "Immm", "share_of_atoms": 0.5, "formation_energy_eV_per_atom": -0.226, "structure_is_from": "the Materials Project"}, {"formula": "VPd2", "space_group": "Immm", "share_of_atoms": 0.5, "formation_energy_eV_per_atom": -0.314, "structure_is_from": "the Materials Project"}], "energy_above_that_mixture_meV_per_atom": 49}, "structure": {"cell": {"a": 2.677, "b": 3.579, "c": 8.016}, "sites": [["V", "1a", 0, 0, 0], ["V", "1h", 0.5, 0.5, 0.5], ["Ni", "2q", 0, 0, 0.3472], ["Pd", "2t", 0.5, 0.5, 0.1747]], "relaxed_in": "r²SCAN", "before_relaxation": {"source": "a calculated one from the Open Quantum Materials Database", "space_group": "Pmmm", "cell": {"a": 2.674, "b": 3.618, "c": 8.019}, "sites": [["V", "1a", 0, 0, 0], ["V", "1h", 0.5, 0.5, 0.5], ["Ni", "2q", 0, 0, 0.3465], ["Pd", "2t", 0.5, 0.5, 0.1726]]}}, "notes_on_the_results": {"notes": ["In its magnetic order, a distortion shifts atoms by up to 0.01 Å, which is averaged out in the structure that is given."]}, "run_times": {"relaxation_and_ground_state": ["The learned potential PET-OMat, first guess at the structure, which DFT may not use (6 atoms): 7 s on 4 vCPUs (AMD EPYC).", "r²SCAN single point, 14 runs: from 8 s (6 atoms, 120 k-points, spin-polarised) to 1.9 min (12 atoms, 220 k-points, spin-polarised, light settings) on 4 vCPUs (Intel Xeon), summing to 6.5 min.", "r²SCAN single point, 11 runs (spin-polarised): from 18 s (12 atoms, 240 k-points, light settings) to 7.0 min (24 atoms, 384 k-points) on 16 vCPUs (Intel Xeon), summing to 16 min.", "r²SCAN relaxation, 6 runs (spin-polarised): from 23 s (6 atoms, 504 k-points, 8 steps) to 3.8 min (24 atoms, 135 k-points, 8 steps) on 16 vCPUs (Intel Xeon), summing to 8.0 min.", "r²SCAN single point (12 atoms, 210 k-points, spin-polarised, light settings): 1.8 min on 4 vCPUs (Intel Xeon).", "r²SCAN single point (24 atoms, 120 k-points, spin-polarised, light settings): 53 s on 16 vCPUs (Intel Xeon).", "r²SCAN single point with band energies (24 atoms, 384 k-points, bands at 230 k-points, spin-polarised): 9.8 min on 16 vCPUs (Intel Xeon).", "Together these used 9.8 vCPU-hours."]}}